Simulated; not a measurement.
{"fragment": "MoCl3", "formula": "MoCl3", "covered_by": "Si*, 24 in the cell, or 17.7 a nm²", "face": "Mo₃Si(110)", "about": "Part of a network of reactions for the thermal atomic layer deposition of Mo3Si on itself. The slab was cut from the crystal at rev-vdW-DF2's lattice (a = 4.891 Å), and is 6.7 Å thick, with its lowest 44% of atoms held and Si outermost. In rev-vdW-DF2 it had the lowest surface energy of 15 endings of 5 low-index faces that aren't polar, each in its smallest cell, at chemical potentials midway between those of the film's equilibria with its two neighbouring solids. In rev-vdW-DF2's tests of this slab with Cl, CO and an adatom, a finer k-mesh than the energies' moved an energy of adsorption by up to 0.008 eV (0.5%), a wider cell (where the site was the same) by 0.005 eV (0.3%), and more held layers by 0.05 eV (3.1%), where the percentages are of those energies' mean size.", "method": "Plane-wave PAW DFT in our DFT code. rev-vdW-DF2 made the structures and vibrations, from starts that learned potentials proposed, and r²SCAN+rVV10, optB88-vdW and RPBE are single points on those structures. optB88-vdW is close kin to rev-vdW-DF2, so their agreement shows little. RPBE has no dispersion, so it binds large fragments too weakly, to the slab and to each other. A star marks what is adsorbed. Energies are electronic, with no zero-point energy unless they say so. PET-MAD ran with D3 dispersion. The slab is Mo48Si24, with its lowest 32 atoms held, in a cell of 1.35 nm² by 25 Å, with a dipole correction. Its k-mesh is 2×2 shifted for structures and 3×3 shifted for energies, which are extrapolated from a Gaussian smearing of 0.2 eV. Each energy had a search for lower electronic states. rev-vdW-DF2's also tested for a magnet, and the other methods have spin only where it found one. In a bond or a structure the slab's atoms are marked (s) and the layer's (l), and z is from the slab's highest atom under the layer alone. Atoms count as bonded within 1.22 times the sum of their covalent radii plus 0.1 Å, and hollows of different stacking aren't told apart. Wavenumbers are with the slab held still, so by the reduced mass the stretch of a bond to one of its atoms is too low, by up to about half where that atom is much the lighter. The layer is held still too, so the stretch of a heavy atom's bond to one of its light atoms can be several times too low. The layer serves as the surface. Its atoms stay near their places in the lowest arrangement found in which all touch the slab, and none of the slab's moves by over about 1.8 Å. Each energy is taken against that layer alone. Whatever the equation names is added to the whole layer. Whether such a layer would form, or last at a process's temperature, isn't tested here.", "the_layer_alone_in_rev-vdW-DF2": {"copies_by_their_bonds": {"Si to 1 Si": 7, "Si to 3 Mo and 2 Si": 5, "Si to 2 Mo and 2 Si": 4, "Si to 1 Mo": 3, "Si to 2 Mo and 1 Si": 2, "Si to 3 Mo and 1 Si": 2, "Si to 3 Mo and 3 Si": 1}, "contacts_of_bonding_length_between_copies": {"Si–Si": 40}}, "known_errors": ["Against 9 binding energies of H, O and small molecules on Ru, Rh and Ir, derived from measurements, the mean absolute error was 0.33 eV (29% of the mean size) in rev-vdW-DF2, 0.49 (43%) in r²SCAN+rVV10, 0.33 (29%) in optB88-vdW and 0.29 (25%) in RPBE. In rev-vdW-DF2, all of them were too strong. RPBE's error is mostly that of NH₃ and two alkanes, which it binds too weakly or not at all. In rev-vdW-DF2, 7 differences between them of over 0.2 eV (0.61 on average) were 25% off, and 100% had the right sign. So rev-vdW-DF2 missed our pass mark (0.2 eV and 25%, with differences under 50% off and 85% right in sign). Trends between faces are barely tested. No measured case had a halogen, a precursor or a large ligand, or was on Mo or a compound.", "In all 26 whole reactions that were checked against tabulated enthalpies (of metal halides, carbonyls and RuO₄), all four methods put the way from the gaseous precursor to the film too far uphill, by a mean 1.6 to 1.9 eV a molecule (47% to 57% of the mean size). Their spread doesn't show this error, and how it's shared among the steps is unknown.", "That check is of clean faces. Among spectators only two values were checked, water's binding among O on Ru and CO's barrier to burning among O on Rh (with 0.44 of a layer, against the measured 0.5), and the mean absolute error was 0.18 eV (20% of the mean size) in rev-vdW-DF2, 0.33 (37%) in r²SCAN+rVV10, 0.18 (21%) in optB88-vdW and 0.27 (30%) in RPBE. These are too few for a pass.", "A lower arrangement may exist. A fragment that is no step's reactant has seldom had such a start.", "Of 161 random states and tops on covered faces, a search twice as long from another seed found one lower by over 0.1 eV for 29 (18%), by 1.12 eV at most, and only a higher one for 25. It found one for 1 of the 2 that had none.", "In 14 random cases with no spin in the narrower cells, VASP's r²SCAN+rVV10 gave the saddles' heights over their two ends within 0.008 eV of this program's on average (1.0% of their mean size), and 0.04 eV at worst."], "search": "The learned potential PET-MAD relaxed 112 starts, and then 64 changes to the lowest. Another learned potential relaxed the lowest again, with more starts. DFT relaxed 5 of the proposed structures.", "reaction": "MoCl3(g) → MoCl3*", "its_energy_eV": {"covered": {"rev-vdW-DF2": -3.79, "r²SCAN+rVV10": -3.64, "optB88-vdW": -3.67, "RPBE": -2.27, "range": "1.52 eV, 45% of their mean size (0.15 eV without RPBE)", "signs": "agree"}, "clean": {"rev-vdW-DF2": -4.22, "r²SCAN+rVV10": -3.88, "optB88-vdW": -4.09, "RPBE": -2.47}}, "rise_from_the_clean_face_eV": {"rev-vdW-DF2": 0.43, "r²SCAN+rVV10": 0.24, "optB88-vdW": 0.42, "RPBE": 0.21, "range": "0.22 eV, 68% of their mean size (0.19 eV without RPBE)", "signs": "agree"}, "in_rev-vdW-DF2": {"bonded": "Mo to 5 Si; Cl to 1 Si (×2)", "bonded_on_the_clean_face": "Mo to 4 Mo and 2 Si; Cl to 1 Mo (×2); Cl to 1 Si", "bonds_to_the_slab_Å": {"Mo1–Si(l)": [2.46, 2.47, 2.5, 2.5, 2.53], "Cl3–Si(l)": [2.25], "Cl4–Si(l)": [2.2]}, "own_bonds_Å": {"Mo1–Cl2": 2.51, "Mo1–Cl3": 2.61, "Mo1–Cl4": 2.69}, "bader_charge_e": -1.29, "bader_charges_e": {"Mo1": 0.58, "Cl2": -0.59, "Cl3": -0.63, "Cl4": -0.66}, "work_function_eV": {"the_layer_alone": 4.65, "with_it": 5.08}, "structure_Å": "Mo1 0.00 0.00 2.99; Cl2 0.45 -2.35 3.75; Cl3 -2.06 -0.19 4.57; Cl4 1.77 0.74 4.88; Si(l) -0.85 0.80 0.78; Si(l) -2.38 -0.60 2.38; Si(l) 2.29 0.84 2.75; Si(l) -0.61 2.39 2.54; Si(l) 0.41 -1.39 0.99"}, "doubts": ["Some of these results are doubtful; see the notes after them."], "notes_on_the_results": {"doubts": ["MoCl3* moves an atom of the slab or the layer by 0.9 Å, so it doesn't simply lie on the face as that was cut.", "In rev-vdW-DF2 2 of 5 starts of MoCl3* didn't stay as they were. The lowest of those became MoCl2* + Cl*, 0.38 eV below the given state, which may be short-lived."]}, "run_times": ["a search for a fragment's layers with the learned potential PET-MAD (104 atoms): 2,033 s on 16 vCPUs (AMD EPYC).", "anneals by molecular dynamics, and relaxations with a learned potential, and not DFT (96 atoms): 96 s on one shared H100.", "relaxations with a learned potential, and not DFT, 2 runs (96 to 100 atoms): 3 to 15 s each on one shared H100.", "rev-vdW-DF2 relaxation of a slab in our DFT code, 10 runs (96 to 100 atoms): 103 to 554 s each on 16 vCPUs (AMD EPYC, Intel Xeon).", "rev-vdW-DF2 single point on a slab in our DFT code, with a search for lower electronic states, 5 runs (96 to 100 atoms): 51 to 782 s each on 16 vCPUs (AMD EPYC, Intel Xeon).", "a search for a fragment's poses with the learned potential PET-MAD (100 atoms): 1,029 s on 16 vCPUs (Intel Xeon).", "r²SCAN+rVV10 single point on a slab in our DFT code, with a search for lower electronic states, 2 runs (96 to 100 atoms): 280 to 335 s each on 16 vCPUs (AMD EPYC, Intel Xeon).", "optB88-vdW single point on a slab in our DFT code, with a search for lower electronic states, 2 runs (96 to 100 atoms): 87 to 88 s each on 16 vCPUs (AMD EPYC, Intel Xeon).", "RPBE single point on a slab in our DFT code, with a search for lower electronic states, 2 runs (96 to 100 atoms): 59 to 63 s each on 16 vCPUs (AMD EPYC, Intel Xeon).", "rev-vdW-DF2 force constants of an adsorbate by finite differences in our DFT code (100 atoms): 673 s on 16 vCPUs (Intel Xeon)."]}